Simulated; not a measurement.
{"formula": "CaCO3", "space_group": "Pnma", "property": "effective masses", "method": {"name": "r²SCAN without spin–orbit coupling or phonons, as the bare bands' conductivity masses, averaged over each edge's carriers at 300 K", "program": "The DFT code and BoltzTraP2 26.3.1", "known_error": "We have no test on bands as narrow as its holes', whose masses depend strongly on the functional, and whose real carriers often hop as small polarons, while in our tests the electrons' masses of 12 semiconductors were 8% off HSE06's."}, "notes": ["A carrier's mass is the harmonic mean over directions.", "The distance to the next band is the least at one k-point, among the states within 0.1 eV of the edge.", "The remaining notes are on the crystal's structure and ground state.", "A crystal with this formula and space group has been made, but this one began from another, predicted structure, and needn't have the same arrangement of atoms.", "The gap in r²SCAN is typically 20 to 30% too narrow, by our tests."], "values": {"electron_mass_mₑ": 1.4, "electron_masses_by_direction_mₑ": {"along b": 1.2, "along a": 1.3, "along c": 1.9}, "electron_density_of_states_mass_mₑ": 1.4, "effective_density_of_conduction_states_at_300_K_per_cm3": 4e+19, "conduction_bottom_at": "Γ", "distance_to_the_next_conduction_band_eV": 0.43, "hole_mass_mₑ": 3.5, "hole_masses_by_direction_mₑ": {"along b": 1.5, "along a": 7.5, "along c": 14}, "hole_density_of_states_mass_mₑ": 5.0, "effective_density_of_valence_states_at_300_K_per_cm3": 2.8e+20, "valence_top_at": "Γ", "distance_to_the_next_valence_band_eV": 0.07}, "structure": {"cell": {"a": 6.592, "b": 8.487, "c": 4.436}, "sites": [["Ca", "4a", 0, 0, 0], ["C", "4c", 0.1324, 0.25, 0.4756], ["O", "4c", 0.0357, 0.25, 0.2258], ["O", "8d", 0.181, 0.1178, 0.5993]], "relaxed_in": "r²SCAN", "starting_structure": "a calculated one from the Materials Project"}, "ground_state": {"method": "r²SCAN", "program": "dft", "energy_above_hull_meV_per_atom": 13, "magnetic_order": "none"}, "notes_on_the_results": {"notes": ["The remaining notes are on the crystal's structure and ground state.", "The crystal lies 13 meV per atom above another structure of this formula, a measured one (COD 9000965) in space group R-3c."]}, "run_times": {"this_property": ["r²SCAN single point with band energies, 5 runs (20 atoms, 54 k-points): from 6 s (bands at 48 k-points) to 33 s (bands at 320 k-points) on 16 vCPUs, summing to 77 s.", "BoltzTraP2, band interpolation and Boltzmann transport (20 atoms, 6 bands, 531 irreducible k-points): 7 s on 4 vCPUs (AMD EPYC).", "Together these used 21 vCPU-minutes."]}}